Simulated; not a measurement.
{"formula": "C10H15AuClOP", "space_group": "P-1", "property": "relaxed structure and formation energy", "method": {"name": "r²SCAN+rVV10", "program": "dft", "known_error": "On molecular and organic crystals with hydrogen in our tests, none with a Hubbard U, it put 14 formation energies 0.1 eV per atom below their measured enthalpies, and made volumes 5% too small, on average. Its competing phases and elements may have used any of our builds. Put on one zero, their energies agreed within 0.13 meV per atom in nine of ten, but about one magnetic run in fifty ended in another state."}, "notes": ["The values with spin–orbit coupling rest on a further run, with no atom moved. All the others leave it out.", "The hull is built from a list of measured and predicted phases of these elements, in the same method. Most of those were relaxed by a learned potential and then loosely by DFT, which in a few left the potential's cell as it was.", "In our tests the cohesive energies of 22 transition metals missed by 0.4 eV per atom on average, and a compound carries its elements' errors in proportion.", "The formation energy leaves out zero-point energy, which matters with so much hydrogen.", "The cohesive energy is relative to free atoms, and not to free molecules.", "An organic compound can lie far above the hull and still keep, since its bonds change only over high barriers.", "The groups are judged by their atoms' distances, and leave out bonds to metals.", "A label such as H1 counts that element's sites, in the structure's order.", "Our list of phases has no other structure of this formula, so none was compared.", "In a crystal of molecules, the gap in r²SCAN+rVV10 was typically 35 to 45% narrower than by G₀W₀ in our tests."], "values": {"formation_energy_eV_per_atom": -0.237, "energy_above_hull_meV_per_atom": 91, "cohesive_energy_eV_per_atom": 4.5, "band_gap_eV": 3.87, "gap_is_direct": false, "least_direct_gap_eV": 3.93, "density_g_per_cm3": 2.41, "volume_Å3_per_atom": 9.87, "magnetic_order": "none", "formation_energy_with_spin_orbit_eV_per_atom": -0.235, "band_gap_with_spin_orbit_eV": 3.8, "least_direct_gap_with_spin_orbit_eV": 3.85, "covalent_groups_of_non_metals_per_formula_unit": {"C10H15OP": 1}, "dimensions_of_bonding": 0, "is_polar": false, "nearest_neighbours_Å": {"H–O": 0.99, "H–C": 1.08, "C–C": 1.39, "P–O": 1.6, "H–Cl": 2.01, "Au–P": 2.22}, "neighbours": {"Au": "1 P at 2.22 Å and 1 Cl at 2.35 Å (P–Au–Cl 168°) [1 more Cl at 3.39 Å]", "H1, H2, H3, H4, H6, H7, H8, H9, H10, H11, H12, H13, H14 and H15": "1 C at 1.08 to 1.09 Å", "H5": "1 O at 0.99 Å, facing 1 Cl at 2.01 Å (O–H···Cl 172°)", "C1, C2, C6, C8 and C9": "1 H at 1.08 to 1.09 Å and 2 C at 1.39 to 1.40 Å (C–C–C 120°)", "C3": "2 C at 1.40 Å (120° apart) and 1 P at 1.80 Å", "C4, C5 and C10": "3 H at 1.09 Å and 1 C at 1.53 Å", "C7": "3 C at 1.53 Å and 1 P at 1.85 Å", "P": "1 O at 1.60 Å, 2 C at 1.80 and 1.85 Å and 1 Au at 2.22 Å", "O": "1 H at 0.99 Å and 1 P at 1.60 Å", "Cl": "1 H at 2.01 Å (bonded to another atom) and 1 Au at 2.35 Å"}, "shortest_distances_of_other_pairs_Å": {"Au–Au": 3.51}, "lowest_mixture_of_other_formulas": [{"formula": "C4H12PCl", "space_group": "P6_3mc", "share_of_atoms": 0.497, "formation_energy_eV_per_atom": -0.318, "structure_is_by_analogy": true}, {"formula": "C", "share_of_atoms": 0.198}, {"formula": "CH4", "space_group": "I-43m", "share_of_atoms": 0.181, "formation_energy_eV_per_atom": -0.258, "structure_is_from": "the Materials Project"}, {"formula": "H3PO4", "space_group": "P2_1/c", "share_of_atoms": 0.055, "formation_energy_eV_per_atom": -1.641, "structure_is_from": "the Materials Project"}, {"formula": "(H3O)Cl", "space_group": "R3m", "share_of_atoms": 0.035, "formation_energy_eV_per_atom": -0.969, "structure_is_from": "the Materials Project"}, {"formula": "Au", "share_of_atoms": 0.035}], "energy_above_that_mixture_meV_per_atom": 91}, "structure": {"cell": {"a": 6.242, "b": 9.772, "c": 9.784, "alpha": 94.86, "beta": 91.6, "gamma": 105.41}, "sites": [["Au", "2i", 0.2142, 0.0369, 0.1288], ["H", "2i", 0.0422, 0.7677, 0.253], ["H", "2i", 0.0004, 0.4827, 0.2996], ["H", "2i", 0.0451, 0.3938, 0.049], ["H", "2i", 0.119, 0.7483, 0.4993], ["H", "2i", 0.206, 0.8195, 0.842], ["H", "2i", 0.2104, 0.4885, 0.4277], ["H", "2i", 0.2649, 0.6067, 0.2979], ["H", "2i", 0.2864, 0.3399, 0.0067], ["H", "2i", 0.2888, 0.1573, 0.8205], ["H", "2i", 0.3063, 0.5221, 0.0555], ["H", "2i", 0.3975, 0.4728, 0.7652], ["H", "2i", 0.4168, 0.6552, 0.8092], ["H", "2i", 0.4436, 0.5926, 0.6368], ["H", "2i", 0.4787, 0.1331, 0.4036], ["H", "2i", 0.4487, 0.8883, 0.3499], ["C", "2i", 0.0278, 0.2213, 0.5334], ["C", "2i", 0.0704, 0.2096, 0.6714], ["C", "2i", 0.1743, 0.1932, 0.4363], ["C", "2i", 0.1788, 0.4983, 0.319], ["C", "2i", 0.2224, 0.4127, 0.0749], ["C", "2i", 0.2572, 0.1688, 0.7131], ["C", "2i", 0.2674, 0.3941, 0.226], ["C", "2i", 0.364, 0.1545, 0.4788], ["C", "2i", 0.4048, 0.1424, 0.6169], ["C", "2i", 0.4829, 0.5814, 0.7441], ["P", "2i", 0.1219, 0.2092, 0.2572], ["O", "2i", 0.1378, 0.7994, 0.7473], ["Cl", "2i", 0.3175, 0.8342, 0.0383]], "relaxed_in": "r²SCAN+rVV10", "before_relaxation": {"source": "a measured one from the Crystallography Open Database", "space_group": "P-1", "cell": {"a": 6.435, "b": 9.855, "c": 9.905, "alpha": 94.63, "beta": 92.22, "gamma": 103.88}, "sites": [["Au", "2i", 0.2234, 0.037, 0.1352], ["H", "2i", 0.0205, 0.7698, 0.2665], ["H", "2i", 0.032, 0.4803, 0.2993], ["H", "2i", 0.0707, 0.3901, 0.0599], ["H", "2i", 0.0896, 0.7534, 0.497], ["H", "2i", 0.1537, 0.8083, 0.8291], ["H", "2i", 0.2113, 0.4794, 0.4156], ["H", "2i", 0.2609, 0.5899, 0.3042], ["H", "2i", 0.2815, 0.3394, 0.0225], ["H", "2i", 0.2846, 0.162, 0.8069], ["H", "2i", 0.2961, 0.5026, 0.0602], ["H", "2i", 0.4141, 0.494, 0.76], ["H", "2i", 0.4365, 0.6576, 0.8001], ["H", "2i", 0.459, 0.6023, 0.6463], ["H", "2i", 0.464, 0.1364, 0.4199], ["H", "2i", 0.469, 0.8803, 0.3493], ["C", "2i", 0.0365, 0.2208, 0.5328], ["C", "2i", 0.077, 0.2104, 0.6696], ["C", "2i", 0.1805, 0.1936, 0.4387], ["C", "2i", 0.1862, 0.4941, 0.3203], ["C", "2i", 0.2257, 0.407, 0.0795], ["C", "2i", 0.259, 0.1711, 0.7133], ["C", "2i", 0.2709, 0.3894, 0.2296], ["C", "2i", 0.3653, 0.1553, 0.4834], ["C", "2i", 0.4046, 0.1448, 0.6204], ["C", "2i", 0.4881, 0.5892, 0.7416], ["P", "2i", 0.1332, 0.2091, 0.2607], ["O", "2i", 0.117, 0.7958, 0.7473], ["Cl", "2i", 0.3104, 0.8382, 0.0358]]}}, "measured": ["Measured at 200 K: a = 6.435 Å, b = 9.855 Å, c = 9.905 Å, α = 94.63°, β = 92.22° and γ = 103.88° (Organometallics, 2014; COD 4084063). The relaxed volume is 5.6% smaller. In the measured cell, the relaxed fractional coordinates put every atom but H within 0.13 Å of its measured place, and every H within 0.35 Å. A measured place of H is often rough, above all where it was found with X-rays, which hardly see H and put it too near the atom that it is bonded to."], "notes_on_the_results": {"notes": ["DFT reaches this structure both by itself and after a learned potential has taken the relaxation's first steps. No distortion of lower symmetry was looked for, except any that an order of spins or orbitals brings, so the crystal may be unstable against one.", "Its volume ends 6% smaller than in the measured structure from which it began. The calculation leaves out thermal and zero-point expansion.", "The strongest bonds, judged by their lengths, form separate AuH₁₅C₁₀POCl groups, and the shortest contact between those is H–Cl at 2.01 Å. Between atoms other than H it is O–Cl at 2.99 Å.", "The formation energy is relative to fcc Au, H₂ molecules, graphite, black P (measured enthalpies usually start from red P or else from white P, which lies higher), O₂ molecules and Cl₂ molecules.", "No moments survive from a start with parallel spins.", "The band gap is indirect, from a point near k = (0.36, −0.33, 0) to the zone-boundary point k = (0, 0, 0.5). The least direct gap lies at the zone-boundary point k = (0.5, −0.5, 0). Here k is in the reciprocal axes of the conventional cell."]}, "run_times": {"relaxation_and_ground_state": ["The learned potential PET-MAD, first guess at the structure, which DFT may not use (58 atoms): 24 s on 4 vCPUs (Intel Xeon).", "r²SCAN+rVV10 single point, 3 runs (58 atoms): from 8 s (12 k-points) to 14 s (16 k-points, spin-polarised) on 16 vCPUs (AMD EPYC), summing to 32 s.", "r²SCAN+rVV10 relaxation, 4 runs (58 atoms): from 9 s (16 k-points, 2 steps) to 27 s (16 k-points, 13 steps) on 16 vCPUs (AMD EPYC), summing to 69 s.", "r²SCAN+rVV10 single point with band energies, 2 runs (58 atoms, 16 k-points): 12 s (bands at 54 k-points) and 24 s (bands at 85 k-points) on 16 vCPUs (AMD EPYC).", "r²SCAN+rVV10+SOC single point with band energies (58 atoms, 12 k-points, bands at 14 k-points): 23 s on 16 vCPUs (Intel Xeon).", "Together these used 44 vCPU-minutes."]}}